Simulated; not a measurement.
{"formula": "BaSe3", "space_group": "Pc", "property": "relaxed structure and formation energy", "method": {"name": "r²SCAN+rVV10", "program": "dft"}, "notes": ["The hull is built from a list of measured and predicted phases of these elements, in the same method. Most of those were relaxed by a learned potential and then loosely by DFT, which in a few left the potential's cell as it was.", "A label such as Se1 counts that element's sites, in the structure's order.", "The formation energy is relative to bcc Ba and trigonal Se."], "caution": "Some of these results are doubtful; see the notes after them.", "values": {"formation_energy_eV_per_atom": -1.207, "energy_above_hull_meV_per_atom": 60, "cohesive_energy_eV_per_atom": 3.79, "band_gap_eV": 0.92, "gap_is_direct": false, "least_direct_gap_eV": 0.95, "density_g_per_cm3": 4.92, "volume_Å3_per_atom": 31.59, "magnetic_order": "none", "dimensions_of_bonding": 3, "is_polar": true, "nearest_neighbours_Å": {"Se–Se": 2.37, "Ba–Se": 3.24}, "neighbours": {"Ba": "8 Se at 3.24 to 3.74 Å [4 more Se at 4.14 to 4.21 Å]", "Se1": "2 Se at 2.37 and 2.39 Å (103° apart) and 2 Ba at 3.45 and 3.74 Å", "Se2": "1 Se at 2.39 Å and 3 Ba (2 at 3.29 and 1 at 3.35 Å)", "Se3": "1 Se at 2.37 Å and 3 Ba (1 at 3.24, 1 at 3.27 and 1 at 3.29 Å)"}, "lowest_mixture_of_other_formulas": [{"formula": "BaSe2", "space_group": "C2/c", "share_of_atoms": 0.75, "formation_energy_eV_per_atom": -1.632, "structure_is_from": "the Materials Project"}, {"formula": "Se", "share_of_atoms": 0.25}], "energy_above_that_mixture_meV_per_atom": 17}, "measured": ["Measured on BaSe3 (P-421m): band gap 1.6 eV (powder, optical absorption edge).", "Measured on BaSe3 (BaS3 type, P-421m): density 5.52 g/cm³ (X-ray powder diffraction).", "Measured on BaSe3 (P-421m): smallest direct gap 1.7 eV (powder, optical absorption edge).", "Measured on BaSe3 (P-421m): volume 28.15 Å³/atom (diffraction)."], "structure": {"cell": {"a": 5.429, "b": 7.577, "c": 7.882, "beta": 128.78}, "sites": [["Ba", "2a", 0, 0.2363, 0], ["Se", "2a", 0.0096, 0.2179, 0.5301], ["Se", "2a", 0.3996, 0.1053, 0.5078], ["Se", "2a", 0.6975, 0.4028, 0.2192]], "relaxed_in": "r²SCAN+rVV10", "before_relaxation": {"source": "a calculated one from the Alexandria database", "space_group": "Pc", "cell": {"a": 5.406, "b": 7.888, "c": 8.072, "beta": 129.42}, "sites": [["Ba", "2a", 0, 0.2364, 0], ["Se", "2a", 0.0168, 0.2083, 0.5294], ["Se", "2a", 0.4118, 0.0991, 0.5046], ["Se", "2a", 0.7158, 0.4004, 0.2314]]}}, "notes_on_the_results": {"notes": ["DFT reaches this structure both by itself and after a learned potential has taken the relaxation's first steps. No distortion of lower symmetry was looked for, except any that an order of spins or orbitals brings, so the crystal may be unstable against one.", "Through its 8 Se, Ba shares edges with 2 Ba, and corners with 10 Ba.", "The crystal lies 60 meV per atom above another structure of this formula, a measured one (COD 7221478) in space group P-42_1m. That structure has a formation energy of −1.266 eV per atom and 28.2 Å³ per atom, and is listed with 8 atoms in its primitive cell. On its own mesh of k-points, that structure's gap is 1.4 eV in r²SCAN+rVV10.", "No moments survive from a start with parallel spins.", "The band gap is indirect, from the zone-boundary point k = (0.5, 0, 0) to the zone-boundary point k = (0.5, 0.5, 0). The least direct gap lies at a point near k = (0.5, 0.13, 0). Here k is in the reciprocal axes of the conventional cell.", "At its size, the gap in r²SCAN+rVV10 is typically 20 to 40% too narrow, by our tests, and can be under half the real one."], "on_the_method": {"known_error": "On compounds with a large volume per atom in our tests, it missed measured formation enthalpies by 0.06 eV per atom and volumes by 1.7% on average. Its competing phases and elements may have used any of our builds. Put on one zero, their energies agreed within 0.13 meV per atom in nine of ten, but about one magnetic run in fifty ended in another state."}}, "run_times": {"relaxation_and_ground_state": ["The learned potential PET-MAD, first guess at the structure, which DFT may not use (8 atoms): 13 s on 4 vCPUs (Intel Xeon).", "r²SCAN+rVV10 single point, 3 runs (8 atoms): from 12 s to 16 s (both of those: 36 k-points, spin-polarised) on 4 vCPUs (AMD EPYC), summing to 42 s.", "r²SCAN+rVV10 relaxation (8 atoms, 72 k-points, 10 steps): 17 s on 16 vCPUs (AMD EPYC).", "r²SCAN+rVV10 relaxation (8 atoms, 36 k-points, 7 steps): 20 s on 4 vCPUs (AMD EPYC).", "r²SCAN+rVV10 single point with band energies, 2 runs (8 atoms, 90 k-points): 10 s (bands at 43 k-points) and 20 s (bands at 176 k-points) on 16 vCPUs (AMD EPYC).", "r²SCAN+rVV10 single point with band energies (8 atoms, 90 k-points, bands at 24 k-points): 21 s on 4 vCPUs (AMD EPYC).", "Together these used 19 vCPU-minutes."]}}